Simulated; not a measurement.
{"formula": "InGeS3", "space_group": "P-31m", "property": "orbital make-up of the electronic states", "method": {"name": "r²SCAN+rVV10, with Löwdin's projections of the states", "program": "our DFT code", "known_error": "In our tests on 61 crystals, our DFT code and VASP agreed within 0.05 eV on a centre and 1 point on a share nine times in ten, but another choice of orbitals often changes a share by 10 to 60% of itself, and typically moves a centre by 0.1 eV, or by 0.3 for an early metal's d and 0.7 for a metal's p."}, "notes": ["Our DFT code projects the states on free atoms' orbitals, made orthogonal by Löwdin's method, and our own script averages over energy, so counts and shares are approximate.", "A shell's centre is the mean energy of the middle 80% of its filled states, over all its element's atoms, and its marks are the means around their 10% and 90% points. Its count includes its share of the bonds, so a formally empty shell has one too.", "Energies are from the valence-band top, and states are counted down to −17 eV. A shell may have gaps between its marks, so its centre is a mean and needn't be a level. Weight in a distant band can pull a mark far out, and the centre too.", "The shares of the highest filled and the lowest empty state are means over any states that are degenerate with them. Those within 0.3 eV can differ, since a flatter band nearby can outweigh that state.", "The rest of the states lies in shells that aren't named, such as most elements' outer s, or in no orbital, as between the atoms.", "These states are calculated without spin–orbit coupling, which would split In 5p.", "The remaining notes are on the crystal's structure and ground state.", "The gap in r²SCAN+rVV10 is typically 20 to 30% too narrow, by our tests."], "structure": {"cell": {"a": 6.298, "c": 6.548}, "sites": [["In", "2c", "1/3", "2/3", 0], ["Ge", "2e", 0, 0, 0.1782], ["S", "6k", 0.3433, 0, 0.2581]], "relaxed_in": "r²SCAN+rVV10", "starting_structure": "a calculated one from the Alexandria database"}, "values": {"filled_shells": {"In 5s": {"electrons_per_atom": 0.9, "centre_eV": -5.88, "lower_mark_eV": -12.2, "upper_mark_eV": -2.9}, "In 5p": {"electrons_per_atom": 1.5, "centre_eV": null, "lower_mark_eV": null, "upper_mark_eV": -1.7}, "Ge 4s": {"electrons_per_atom": 1.2, "centre_eV": -9.51, "lower_mark_eV": -14.3, "upper_mark_eV": -4.8}, "Ge 4p": {"electrons_per_atom": 2.3, "centre_eV": null, "lower_mark_eV": null, "upper_mark_eV": -1.3}, "S 3p": {"electrons_per_atom": 4.5, "centre_eV": -2.51, "lower_mark_eV": -5.6, "upper_mark_eV": -0.8}}, "shares_within_0.3_eV_of_the_valence_band_top_percent": {"S 3p": 74, "Ge 4p": 15, "Ge 4s": 4, "In 5p": 2, "In 5s": 1, "the rest": 4}, "shares_within_0.3_eV_of_the_conduction_band_bottom_percent": {"In 5s": 33, "S 3p": 29, "Ge 4s": 12, "Ge 4p": 6, "In 5p": 1, "the rest": 19}, "shares_of_the_highest_filled_state_percent": {"S 3p": 74, "Ge 4p": 13, "Ge 4s": 6, "In 5p": 3, "the rest": 4}, "shares_of_the_lowest_empty_state_percent": {"In 5s": 35, "S 3p": 25, "Ge 4s": 13, "Ge 4p": 6, "the rest": 20}}, "ground_state": {"method": "r²SCAN+rVV10", "program": "our DFT code", "energy_above_hull_meV_per_atom": 0, "magnetic_order": "none"}, "notes_on_the_results": {"notes": ["Part of In 5p lies far down, among the s bands, which pull its lower mark down to −13.5 eV, and can pull its centre too, which comes out at −6.11 eV, so neither is given as a value.", "Part of Ge 4p lies far down, among the s bands, which pull its lower mark down to −12.8 eV, and can pull its centre too, which comes out at −5.46 eV, so neither is given as a value."]}, "run_times": {"this_property": ["Our DFT code, r²SCAN+rVV10 single point with density of states (10 atoms, 100 k-points, 900-point k-mesh for the density of states): 10 s on 16 vCPUs (AMD EPYC)."]}}